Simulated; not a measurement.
{"formula": "FeTi2O5", "space_group": "C2/c", "property": "Bader charges", "method": {"name": "r²SCAN+U (U = 2.5 eV on Fe and 1.4 eV on Ti), with Bader's analysis of the density", "program": "our DFT code", "known_error": "In our tests on over 100 crystals, our DFT code's and VASP's mean charges of an element differed by 0.01 e in the median, and by about 0.3 e at most, in perchlorates, where our DFT code's match a calculation with all the electrons."}, "notes": ["Sites are numbered by element in the order of the structure's list, and are given only where an element's atoms differ by 0.05 e or more.", "A Bader charge is not an oxidation state: in a salt it's usually smaller, and in an alloy it also counts how the atoms share the space.", "Our own script averages the atoms' charges, and gives any maximum of the density on a bond between two like atoms of a non-metal or metalloid to those atoms.", "The remaining notes are on the crystal's structure and ground state.", "In our tests on oxides, the gap in r²SCAN with a U missed measured ones by 0.5 eV on average, and was about as often too wide as too narrow.", "r²SCAN+U can choose the wrong magnetic order, or give one to a crystal that really has none."], "values": {"mean_charges_e": {"Fe": 1.53, "Ti": 2.37, "O": -1.25}, "charges_of_unlike_sites_e": {"O1": -1.3, "O2": -1.27, "O3": -1.21}, "mean_basin_volumes_Å3": {"Fe": 9.4, "Ti": 7.0, "O": 12.6}}, "structure": {"cell": {"a": 10.064, "b": 5.201, "c": 7.047, "beta": 110.59}, "sites": [["Fe", "4a", 0, 0, 0], ["Ti", "8f", 0.1336, 0.4832, 0.2186], ["O", "4e", 0, 0.2128, 0.25], ["O", "8f", 0.0858, 0.362, 0.9426], ["O", "8f", 0.1972, 0.1808, 0.6664]], "relaxed_in": "r²SCAN+U (U = 2.5 eV on Fe and 1.4 eV on Ti)", "starting_structure": "a calculated one from the Open Quantum Materials Database"}, "ground_state": {"method": "r²SCAN+U", "program": "our DFT code", "energy_above_hull_meV_per_atom": 18, "magnetic_order": "antiferromagnetic"}, "notes_on_the_results": {"notes": ["The remaining notes are on the crystal's structure and ground state.", "Another structure of this formula, one from the Materials Project in space group Cmcm, lies 16 meV per atom below the crystal."]}, "run_times": {"this_property": ["Our DFT code, r²SCAN+U single point with Bader charges (32 atoms, 120 k-points, spin-polarised): 89 s on 16 vCPUs (Intel Xeon)."]}}